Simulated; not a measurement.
{"formula": "Fe5Pd", "space_group": "Cmmm", "property": "plasma frequency and Fermi velocity", "method": {"name": "r²SCAN", "program": "The DFT code and BoltzTraP2 26.3.1", "known_error": "In our tests on 28 metals, its plasma frequencies missed the measured ones by 13% in the median and were mostly too high, most of all in the magnets Fe and FeSn, at 1.7 and 2.6 times the measured."}, "notes": ["BoltzTraP2 interpolated the bands from 1156 irreducible k-points. The sums over the Fermi surface are at 300 K, without spin–orbit coupling. The plasma frequency is Drude's, unscreened. All electrons are taken to have one mean free path λ, which isn't calculated. Correlations that make electrons heavier are left out.", "These are the figures of the magnetic order that is given, and can change much with that order.", "The remaining notes are on the crystal's structure and ground state.", "r²SCAN puts the magnetic metals Cr, Fe and Co too low in energy beside many of their compounds, so one that has been made can seem unstable, most of all where that element is among its competing phases.", "r²SCAN can give a metal moments that are too large, or that the real one lacks, and can choose the wrong order."], "structure": {"cell": {"a": 2.973, "b": 12.293, "c": 4.112}, "sites": [["Fe", "2a", 0, 0, 0], ["Fe", "4i", 0, 0.332, 0], ["Fe", "4j", 0, 0.1717, 0.5], ["Pd", "2c", 0.5, 0, 0.5]], "relaxed_in": "r²SCAN", "starting_structure": "a calculated one from the Alexandria database"}, "values": {"plasma_frequency_eV": 6.39, "rms_fermi_velocity_1e5_m_per_s": 5.91, "resistivity_times_mean_free_path_1e-16_ohm_m2": 9.44, "lowest_plasma_frequency_eV": 6.21, "highest_plasma_frequency_eV": 6.59, "resistivity_times_mean_free_path_along_best_axis_1e-16_ohm_m2": 7.92, "resistivity_times_mean_free_path_along_worst_axis_1e-16_ohm_m2": 11.0, "spin_polarisation_of_current_percent": 64}, "ground_state": {"method": "r²SCAN", "program": "dft", "energy_above_hull_meV_per_atom": 29, "magnetic_order": "ferromagnetic"}, "notes_on_the_results": {"notes": ["The plasma frequency is 6.59 eV along a, 6.36 along b and 6.21 along c, with a root mean square of 6.39.", "The resistivity times λ is 7.92 × 10⁻¹⁶ Ω m² along a, 9.97 along b and 11.0 along c, with a harmonic mean of 9.44.", "The mean plasma frequency is 5.79 eV for the majority spin and 2.69 eV for the minority spin, which add in squares. In these sums the two spins have 0.13 and 0.43 states per eV and atom, with root-mean-square velocities of 11.1 and 2.84 × 10⁵ m/s. With one relaxation time, the current's spin polarisation is 64%, in favour of the majority spin."]}, "run_times": {"this_property": ["r²SCAN single point with band energies, 6 runs (6 atoms, 1,120 k-points, spin-polarised): from 14 s (bands at 170 k-points) to 26 s (bands at 578 k-points) on 16 vCPUs (AMD EPYC), summing to 2.0 min.", "BoltzTraP2, band interpolation and Boltzmann transport, 3 runs (6 atoms): from 22 s (11 bands, 170 irreducible k-points) to 30 s (13 bands, 1,156 irreducible k-points) on 4 vCPUs (Intel Xeon), summing to 77 s.", "Together these used 38 vCPU-minutes."]}}